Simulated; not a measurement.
{"formula": "CaYb2O4", "space_group": "Pnma", "property": "magnetic ordering temperature, exchange couplings and magnons", "method": {"name": "r²SCAN fit to collinear orders' energies, with a classical Monte Carlo", "program": "The DFT code and UppASD 6.0.2", "known_error": "Our tests had too few crystals with such spins to give its error."}, "notes": ["These values belong to the calculated collinear order, which may well not be the real one, and another order would have others.", "The couplings are from the energies of collinear orders, with the relaxed crystal held. 24 runs were made, in cells of up to 56 atoms. The k-meshes have 28 to 60 points.", "The Curie–Weiss temperature is much rougher than an ordering temperature, and can have the wrong sign where couplings compete.", "With the same couplings, quantum spins S would have mean-field and Curie–Weiss temperatures (S + 1)/S times as large as these classical ones.", "An element's sites are numbered as they come in the structure.", "The remaining notes are on the crystal's structure and ground state.", "r²SCAN binds trivalent Yb too weakly, by about 0.6 eV for each Yb atom beyond its usual error, and divalent YbCl₂ by 0.4, in our tests against measurement. It also puts Yb's filled 4f levels too high, which narrows the gap of a compound of divalent Yb or closes it.", "Beside the open 4f shell of trivalent Ce, Eu or Yb, the gap in r²SCAN usually opens at the 4f levels, and was 4 to 8 times too narrow in our tests on five oxides.", "With spin–orbit coupling a gap in r²SCAN is usually too narrow, so it needn't be nearer the real one than the gap without.", "r²SCAN can choose the wrong magnetic order, or give one to a crystal that really has none."], "caution": "The crystal's structure or ground state is in some doubt; see the notes after the results.", "structure": {"cell": {"a": 9.685, "b": 3.311, "c": 11.54}, "sites": [["Ca", "4c", 0.2458, 0.25, 0.1474], ["Yb", "4c", 0.082, 0.25, 0.3878], ["Yb", "4c", 0.0749, 0.25, 0.8886], ["O", "4c", 0.0753, 0.25, 0.5815], ["O", "4c", 0.2835, 0.25, 0.816], ["O", "4c", 0.3648, 0.25, 0.518], ["O", "4c", 0.5011, 0.25, 0.2891]], "relaxed_in": "r²SCAN", "starting_structure": "a measured one from the Crystallography Open Database"}, "values": {"curie_temperature_K": null}, "ground_state": {"method": "r²SCAN", "program": "dft", "energy_above_hull_meV_per_atom": 40, "magnetic_order": "ferromagnetic", "kind_of_order_is_decided_in_this_method": false}, "notes_on_the_results": {"notes": ["Because of the f moments of Yb, none of the figures below is given as a value.", "They are fitted to E = −Σ J e·e over pairs of unit vectors, so a positive J favours parallel spins. There are 7 couplings, out to 5.4 Å, which take in those of longer bonds. The model lacks a coupling between spins two steps apart along a row of neighbours, at 6.6 Å, which no order in a merely doubled cell can show. The fit misses the energies by 0.03 meV per spin, where those energies span 1.8 meV per spin. So large a misfit could hide weak couplings that matter, so the results are rough. The spins are Yb1 1.0 and Yb2 1.0 μB, by the orders' net moments. Spin–orbit coupling is left out, and the functional describes the f moments of Yb badly, so what follows may be far from the truth.", "The chief couplings in meV, each with the first atom's number of such neighbours: Yb1–Yb1 −0.19 (2 at 3.31 Å), +0.62 (2 at 3.46 Å); Yb2–Yb2 +0.21 (2 at 3.31 Å), −0.56 (2 at 3.38 Å); Yb1–Yb2 +0.38 (2 at 3.71 Å), +0.47 (2 at 3.90 Å), +0.05 (1 at 5.43 Å).", "All of one atom's couplings add up to: Yb1 +2.61, Yb2 +1.05 meV.", "Cooled in UppASD, the model ends in a spiral or canted state, 0.27 meV per spin below this order. That gain is 22.7% of the cooled state's energy. In that state the Yb2–Yb2 pairs at 3.38 Å that are parallel in this order have a mean cosine of −0.90, and the Yb1–Yb2 pairs at 3.71 Å that are parallel in this order have a mean cosine of +0.61.", "In a classical Monte Carlo (UppASD) the cooled state orders at 3.5 K, against 9.3 K in mean field. That state isn't the collinear order that was calculated. The Curie–Weiss temperature is +7.1 K for these classical spins.", "The remaining notes are on the crystal's structure and ground state.", "The magnetic order is undecided, since the lowest states are too close to rank with confidence.", "The ground state's band edges weren't searched for again with spin–orbit coupling, so its gap with that may be too wide."]}, "run_times": {"this_property": ["r²SCAN single point, 24 runs (spin-polarised): from 22 s (28 atoms, 60 k-points) to 2.7 min (56 atoms, 45 k-points) on 16 vCPUs (AMD EPYC), summing to 22 min.", "UppASD, classical Heisenberg Monte Carlo temperature scan with the model's ground state (8 spins and 36 couplings per cell, supercells of some thousands of spins): 65 s on 16 vCPUs (AMD EPYC).", "Together these used 6.2 vCPU-hours."]}}